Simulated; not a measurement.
{"formula": "C10H17N3O6", "space_group": "P-1", "property": "relaxed structure and formation energy", "method": {"name": "r²SCAN+rVV10", "program": "dft", "known_error": "On molecular and organic crystals with hydrogen in our tests, none with a Hubbard U, it put 14 formation energies 0.1 eV per atom below their measured enthalpies, and made volumes 5% too small, on average. Its competing phases and elements may have used any of our builds. Put on one zero, their energies agreed within 0.13 meV per atom in nine of ten, but about one magnetic run in fifty ended in another state."}, "notes": ["The hull is built from a list of measured and predicted phases of these elements, in the same method. Most of those were relaxed by a learned potential and then loosely by DFT, which in a few left the potential's cell as it was.", "The formation energy leaves out zero-point energy, which matters with so much hydrogen.", "The cohesive energy is relative to free atoms, and not to free molecules.", "An organic compound can lie far above the hull and still keep, since its bonds change only over high barriers.", "The groups are judged by their atoms' distances, and leave out bonds to metals.", "A label such as C1 counts that element's sites, in the structure's order.", "The formation energy is relative to graphite, H₂ molecules, O₂ molecules and N₂ molecules.", "Our list of phases has no other structure of this formula, so none was compared."], "caution": "Some of these results are doubtful; see the notes after them.", "values": {"formation_energy_eV_per_atom": -0.258, "energy_above_hull_meV_per_atom": 366, "cohesive_energy_eV_per_atom": 4.38, "band_gap_eV": 1.23, "gap_is_direct": true, "least_direct_gap_eV": 1.23, "density_g_per_cm3": 1.45, "volume_Å3_per_atom": 8.77, "magnetic_order": "none", "covalent_groups_of_non_metals_per_formula_unit": {"C4H12N": 1, "C6H3N2O5": 1, "H2O": 1}, "dimensions_of_bonding": 0, "is_polar": false, "nearest_neighbours_Å": {"H–O": 0.97, "C–H": 1.08, "O–N": 1.23, "C–O": 1.26, "C–C": 1.37, "C–N": 1.43}, "neighbours": {"C1, C4, C5 and C7": "3 H at 1.09 Å and 1 N at 1.49 Å", "C2 and C10": "2 C at 1.37 to 1.45 Å and 1 N at 1.43 to 1.47 Å", "C3": "1 O at 1.26 Å and 2 C at 1.43 and 1.45 Å", "C6, C8 and C9": "1 H at 1.08 Å and 2 C at 1.37 to 1.43 Å (C–C–C 117 to 122°)", "H1, H2, H3, H5, H6, H7, H9, H10, H11, H12, H13, H14, H15, H16 and H17": "1 C at 1.08 to 1.09 Å", "H4 and H8": "1 O at 0.97 to 0.98 Å, facing 1 O at 1.80 to 1.85 Å (O–H···O 157 to 177°)", "O1, O2, O5 and O6": "1 N at 1.23 to 1.25 Å", "O3": "1 C at 1.26 Å", "O4": "2 H at 0.97 and 0.98 Å (103° apart)", "N1 and N3": "2 O at 1.23 to 1.25 Å (121 to 124° apart) and 1 C at 1.43 to 1.47 Å", "N2": "4 C at 1.49 Å"}, "lowest_mixture_of_other_formulas": [{"formula": "(NH4)2CO3·H2O", "space_group": "Pnma", "share_of_atoms": 0.472, "formation_energy_eV_per_atom": -0.855, "structure_is_from": "OQMD"}, {"formula": "C", "share_of_atoms": 0.25}, {"formula": "NH3·H2O", "space_group": "Pbca", "share_of_atoms": 0.194, "formation_energy_eV_per_atom": -0.675}, {"formula": "H2O", "space_group": "R-3", "share_of_atoms": 0.083, "formation_energy_eV_per_atom": -1.067, "structure_is_from": "the Materials Project"}], "energy_above_that_mixture_meV_per_atom": 366}, "structure": {"cell": {"a": 6.508, "b": 9.554, "c": 11.487, "alpha": 105.16, "beta": 105.94, "gamma": 102.13}, "sites": [["C", "2i", 0.0819, 0.2281, 0.4193], ["C", "2i", 0.1937, 0.4088, 0.9277], ["C", "2i", 0.217, 0.315, 0.0084], ["C", "2i", 0.2195, 0.8689, 0.7896], ["C", "2i", 0.2504, 0.6861, 0.6058], ["C", "2i", 0.2547, 0.5678, 0.9791], ["C", "2i", 0.278, 0.9452, 0.6118], ["C", "2i", 0.2988, 0.3992, 0.1433], ["C", "2i", 0.3336, 0.644, 0.1096], ["C", "2i", 0.3508, 0.5544, 0.1887], ["H", "2i", 0.1146, 0.257, 0.5222], ["H", "2i", 0.1422, 0.1335, 0.3832], ["H", "2i", 0.1605, 0.3267, 0.3987], ["H", "2i", 0.1103, 0.9594, 0.1361], ["H", "2i", 0.1208, 0.7793, 0.812], ["H", "2i", 0.185, 0.598, 0.6414], ["H", "2i", 0.1747, 0.9727, 0.8188], ["H", "2i", 0.2166, 0.0868, 0.0935], ["H", "2i", 0.1942, 0.645, 0.5013], ["H", "2i", 0.2375, 0.6302, 0.9128], ["H", "2i", 0.2136, 0.0398, 0.6406], ["H", "2i", 0.2407, 0.9051, 0.5082], ["H", "2i", 0.3147, 0.3356, 0.2088], ["H", "2i", 0.3988, 0.8907, 0.8353], ["H", "2i", 0.3787, 0.7666, 0.1493], ["H", "2i", 0.4326, 0.7266, 0.646], ["H", "2i", 0.4573, 0.9773, 0.6635], ["O", "2i", 0.0564, 0.2025, 0.7399], ["O", "2i", 0.0675, 0.4252, 0.7254], ["O", "2i", 0.1701, 0.1718, 0.9701], ["O", "2i", 0.2452, 0.0451, 0.1639], ["O", "2i", 0.4595, 0.5515, 0.3973], ["O", "2i", 0.4499, 0.7658, 0.37], ["N", "2i", 0.102, 0.3414, 0.791], ["N", "2i", 0.1658, 0.8176, 0.6472], ["N", "2i", 0.4255, 0.6291, 0.3285]], "relaxed_in": "r²SCAN+rVV10", "before_relaxation": {"source": "a measured one from the Crystallography Open Database", "space_group": "P-1", "cell": {"a": 6.808, "b": 9.995, "c": 11.421, "alpha": 106.38, "beta": 104.8, "gamma": 102.23}, "sites": [["C", "2i", 0.0639, 0.2137, 0.3984], ["C", "2i", 0.1855, 0.4041, 0.9257], ["C", "2i", 0.2019, 0.3183, 0.0065], ["C", "2i", 0.2248, 0.8788, 0.8075], ["C", "2i", 0.243, 0.6969, 0.622], ["C", "2i", 0.2507, 0.5554, 0.9755], ["C", "2i", 0.2793, 0.9389, 0.6262], ["C", "2i", 0.2915, 0.4036, 0.1412], ["C", "2i", 0.3346, 0.6328, 0.1052], ["C", "2i", 0.3516, 0.5518, 0.1858], ["H", "2i", 0.0951, 0.2325, 0.4895], ["H", "2i", 0.1128, 0.1339, 0.3612], ["H", "2i", 0.135, 0.2997, 0.3859], ["H", "2i", 0.146, 0.9625, 0.1268], ["H", "2i", 0.1473, 0.8062, 0.8328], ["H", "2i", 0.1627, 0.6157, 0.6368], ["H", "2i", 0.1885, 0.9675, 0.8353], ["H", "2i", 0.211, 0.0875, 0.0882], ["H", "2i", 0.2232, 0.6709, 0.5313], ["H", "2i", 0.2369, 0.6062, 0.9185], ["H", "2i", 0.2387, 0.0256, 0.655], ["H", "2i", 0.2409, 0.9046, 0.5336], ["H", "2i", 0.3094, 0.356, 0.2005], ["H", "2i", 0.3752, 0.8979, 0.8471], ["H", "2i", 0.3782, 0.7346, 0.1381], ["H", "2i", 0.3916, 0.721, 0.6701], ["H", "2i", 0.4307, 0.9612, 0.6648], ["O", "2i", 0.0284, 0.2032, 0.7374], ["O", "2i", 0.0839, 0.4107, 0.7196], ["O", "2i", 0.1473, 0.1796, 0.9682], ["O", "2i", 0.2513, 0.0389, 0.145], ["O", "2i", 0.4553, 0.5594, 0.3981], ["O", "2i", 0.4908, 0.762, 0.3692], ["N", "2i", 0.0972, 0.3354, 0.7868], ["N", "2i", 0.1682, 0.8246, 0.6651], ["N", "2i", 0.4386, 0.6298, 0.3277]]}}, "measured": ["Measured at an unlisted temperature: a = 6.808 Å, b = 9.995 Å, c = 11.421 Å, α = 106.38°, β = 104.80° and γ = 102.23° (Acta Crystallographica C, 2005; COD 2014758). The relaxed volume is 8.0% smaller. In the measured cell, the relaxed fractional coordinates put every atom but H within 0.30 Å of its measured place, and every H within 0.45 Å. A measured place of H is often rough, above all where it was found with X-rays, which hardly see H and put it too near the atom that it is bonded to. One N atom's 2 nearest O in the measured crystal lie at a mean of 1.21 Å, and in the relaxed one the same atoms lie at a mean of 1.24 Å. Either the calculation or the measurement may be at fault, since published coordinates are often much less sure than the cell."], "notes_on_the_results": {"notes": ["DFT reaches this structure both by itself and after a learned potential has taken the relaxation's first steps. No distortion of lower symmetry was looked for, except any that an order of spins or orbitals brings, so the crystal may be unstable against one.", "Its volume ends 8% smaller than in the measured structure from which it began. The calculation leaves out thermal and zero-point expansion.", "The strongest bonds, judged by their lengths, form separate C₄H₁₂N, C₆H₃O₅N₂ and H₂O groups, and the shortest contact between those is H–O at 1.80 Å. Between atoms other than H it is O–O at 2.75 Å.", "No moments survive from a start with parallel spins.", "The band gap is direct, at the zone-boundary point k = (0, 0, 0.5). The valence bands are as high at the zone-boundary point k = (0, 0.5, −0.5), to within 0.01 eV. Here k is in the reciprocal axes of the conventional cell.", "In our tests on crystals of molecules, so narrow a gap in r²SCAN+rVV10 was typically 25 to 40% narrower than HSE06's, which may itself be too narrow."]}, "run_times": {"relaxation_and_ground_state": ["The learned potential PET-MAD, first guess at the structure, which DFT may not use (72 atoms): 63 s on 4 vCPUs (AMD EPYC).", "r²SCAN+rVV10 single point, 2 runs (72 atoms, 18 k-points, spin-polarised): 14 to 23 s each on 16 vCPUs.", "r²SCAN+rVV10 relaxation, 4 runs (72 atoms): from 27 s (72 k-points, 2 steps) to 80 s (18 k-points, 17 steps) on 16 vCPUs, summing to 2.9 min.", "r²SCAN+rVV10 single point with band energies, 2 runs (72 atoms, 24 k-points): 25 s (bands at 59 k-points) and 37 s (bands at 79 k-points) on 16 vCPUs (Intel Xeon).", "Together these used 78 vCPU-minutes."]}}